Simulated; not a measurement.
{"formula": "Ba3Ga2SnGe", "space_group": "Imm2", "property": "band gap", "method": {"name": "HSE06, without phonons or spin–orbit coupling", "program": "dft", "known_error": "In our tests HSE06 closed several narrow gaps, of up to 0.3 eV, and an optical one of 0.75 eV. A zero can also be false where the real crystal has a lower symmetry."}, "structure": {"cell": {"a": 4.464, "b": 5.16, "c": 20.165}, "sites": [["Ba", "2a", 0, 0, 0], ["Ba", "2a", 0, 0, 0.3633], ["Ba", "2b", 0, 0.5, 0.6758], ["Ga", "2b", 0, 0.5, 0.1144], ["Ga", "2b", 0, 0.5, 0.236], ["Sn", "2a", 0, 0, 0.8127], ["Ge", "2a", 0, 0, 0.5446]], "relaxed_in": "r²SCAN", "starting_structure": "a calculated one from the Open Quantum Materials Database"}, "values": {"band_gap_eV": 0.0, "band_gap_with_spin_orbit_eV": null}, "ground_state": {"method": "r²SCAN", "program": "dft", "energy_above_hull_meV_per_atom": 9, "band_gap_eV": 0.0, "band_gap_with_spin_orbit_eV": 0.0, "magnetic_order": "none"}, "notes_on_the_results": {"notes": ["HSE06 with spin–orbit coupling wasn't run, since so plain a metal would have no gap with it either."]}, "run_times": {"this_property": ["HSE06 single point with band energies (7 atoms, 64 k-points, bands at 6 k-points): 25 s on 16 vCPUs (AMD EPYC)."]}}